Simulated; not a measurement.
{"formula": "KCaF3", "space_group": "Pm-3m", "property": "band gap under pressure", "method": {"name": "r²SCAN, from cells of slightly less and more volume with the shape and atoms relaxed, at 0 K", "program": "dft", "known_error": "In our tests of r²SCAN on nine mostly stiff crystals without moments, the gap's dE/d ln V was on average 1.0 eV from the measured one and its dE/dP 7 meV per GPa, though a soft crystal's error per GPa can be many times that."}, "notes": ["The remaining notes are on the crystal's structure and ground state.", "A real form can lie above another if it is made at high pressure or temperature. DFT can also misrank two forms, as r²SCAN puts rutile above anatase, and hcp Co above bcc.", "The gap of a halide in r²SCAN is typically 25 to 35% too narrow, by our tests."], "caution": "The crystal's structure or ground state is in some doubt; see the notes after the results.", "values": {"gap_slope_with_pressure_meV_per_GPa": 88.4, "gap_slope_with_log_volume_eV": -4.84, "least_direct_gap_slope_with_log_volume_eV": -4.21, "hydrostatic_bulk_modulus_GPa": 54.8}, "structure": {"cell": {"a": 4.416}, "sites": [["K", "1a", 0, 0, 0], ["Ca", "1b", 0.5, 0.5, 0.5], ["F", "3c", 0, 0.5, 0.5]], "relaxed_in": "r²SCAN", "starting_structure": "a calculated one from the Materials Project"}, "ground_state": {"method": "r²SCAN", "program": "dft", "energy_above_hull_meV_per_atom": 30, "band_gap_eV": 7.14, "magnetic_order": "none"}, "notes_on_the_results": {"notes": ["With 2% less and more volume (steps of 0.02 in ln V), and the shape and atoms relaxed, the pressure changes by +1.15 and −1.05 GPa, which is a bulk modulus of 54.8 GPa.", "The r²SCAN gap changes by +98 meV when squeezed and by −96 meV when stretched, so dE/d ln V is −4.84 eV and dE/dP is 88.4 meV per GPa.", "The least direct gap changes by +84 meV when squeezed and by −84 meV when stretched, so its dE/d ln V is −4.21 eV and its dE/dP is 76.9 meV per GPa.", "The remaining notes are on the crystal's structure and ground state.", "Another structure of this formula, one from the Materials Project in space group Pnma, lies 29 meV per atom below the crystal."]}, "run_times": {"this_property": ["r²SCAN relaxation in a fixed cell, 3 runs (5 atoms, 500 k-points, 1 step): 5 s each on 4 vCPUs (AMD EPYC), summing to 15 s.", "r²SCAN single point with band energies, 3 runs (5 atoms, bands at 20 k-points): from 4 s (108 k-points) to 4 s (5×5×5 k-mesh) on 4 vCPUs (AMD EPYC), summing to 12 s.", "Together these used 1.8 vCPU-minutes."]}}